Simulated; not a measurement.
{"formula": "LiAuF6", "space_group": "R-3", "property": "Bader charges", "method": {"name": "r²SCAN, with Bader's analysis of the density", "program": "our DFT code", "known_error": "In our tests on over 100 crystals, our DFT code's and VASP's mean charges of an element differed by 0.01 e in the median, and by about 0.3 e at most, in perchlorates, where our DFT code's match a calculation with all the electrons."}, "notes": ["A Bader charge is not an oxidation state: in a salt it's usually smaller, and in an alloy it also counts how the atoms share the space.", "Our own script averages the atoms' charges, and gives any maximum of the density on a bond between two like atoms of a non-metal or metalloid to those atoms.", "The values leave out spin–orbit coupling.", "The remaining notes are on the crystal's structure and ground state.", "In our tests on compounds of Rh, Ir, Pd, Pt or Au with oxygen or a halogen, the gap in r²SCAN was typically 30 to 50% narrower than HSE06's, which may itself be too wide."], "structure": {"cell": {"a": 4.961, "c": 13.644}, "sites": [["Li", "3a", 0, 0, 0], ["Au", "3b", 0, 0, 0.5], ["F", "18f", 0.0125, 0.3615, 0.248]], "relaxed_in": "r²SCAN", "starting_structure": "a calculated one from the Materials Project"}, "values": {"mean_charges_e": {"Li": 0.93, "Au": 2.25, "F": -0.53}, "mean_basin_volumes_Å3": {"Li": 3.0, "Au": 11.2, "F": 13.8}}, "ground_state": {"method": "r²SCAN", "program": "our DFT code", "energy_above_hull_meV_per_atom": 0, "magnetic_order": "none"}, "run_times": {"this_property": ["Our DFT code, r²SCAN single point with Bader charges (8 atoms, 432 k-points): 8 s on 4 vCPUs (AMD EPYC)."]}}